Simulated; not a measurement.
{"formula": "Sc3Zr13", "space_group": "Amm2", "property": "orbital make-up of the electronic states", "method": {"name": "r²SCAN, with Löwdin's projections of the states", "program": "our DFT code", "known_error": "In our tests on 61 crystals, our DFT code and VASP agreed within 0.05 eV on a centre and 1 point on a share nine times in ten, but another choice of orbitals often changes a share by 10 to 60% of itself, and typically moves a centre by 0.1 eV, or by 0.3 for an early metal's d and 0.7 for a metal's p."}, "notes": ["Our DFT code projects the states on free atoms' orbitals, made orthogonal by Löwdin's method, and our own script averages over energy, so counts and shares are approximate.", "A shell's centre is the mean energy of the middle 80% of its filled states, over all its element's atoms, and its marks are the means around their 10% and 90% points. Its count includes its share of the bonds, so a formally empty shell has one too.", "Energies are from the Fermi level, and states are counted down to −17 eV. A shell may have gaps between its marks, so its centre is a mean and needn't be a level. Weight in a distant band can pull a mark far out, and the centre too.", "Densities of states are of both spins, and are converged to about 5%, except beside narrow peaks and in dips. Those at the Fermi level are averaged over about 0.1 eV, so beside a steep edge they take in its tail.", "The rest of the states lies in shells that aren't named, such as most elements' outer s, or in no orbital, as between the atoms. Most metals' empty p shells aren't projected on, so their neighbours' counts and shares take in part of that weight.", "The d shell of Sc is wide enough to take in part of the neighbours' states, so its weight in the filled states and at the Fermi level can be too high."], "values": {"filled_shells": {"Sc 3d": {"electrons_per_atom": 1.8, "centre_eV": -1.17, "lower_mark_eV": -2.4, "upper_mark_eV": -0.2}, "Zr 4d": {"electrons_per_atom": 3.1, "centre_eV": -1.33, "lower_mark_eV": -2.6, "upper_mark_eV": -0.3}}, "states_at_the_fermi_level_per_eV_per_atom": 1.5, "mean_states_per_eV_per_atom_in_ranges_from_the_fermi_level": {"−1.5 to 0 eV": 1.24, "−0.3 to 0 eV": 1.37, "0 to 0.3 eV": 1.43, "0 to 1.5 eV": 1.37}, "shares_at_the_fermi_level_percent": {"Zr 4d": 72, "Sc 3d": 12, "the rest": 16}, "states_at_the_fermi_level_per_eV_per_atom_of_its_element": {"Sc 3d": 0.98, "Zr 4d": 1.34}}, "structure": {"cell": {"a": 9.071, "b": 9.117, "c": 9.081}, "sites": [["Sc", "2a", 0, 0, 0], ["Sc", "4c", 0.2516, 0, 0.2537], ["Zr", "2a", 0, 0, 0.5059], ["Zr", "2b", 0.5, 0, 0.0018], ["Zr", "2b", 0.5, 0, 0.5015], ["Zr", "4c", 0.2507, 0, 0.7528], ["Zr", "4d", 0, 0.2435, 0.7542], ["Zr", "4e", 0.5, 0.2495, 0.2524], ["Zr", "8f", 0.251, 0.2477, 0.5018]], "relaxed_in": "r²SCAN", "starting_structure": "a calculated one from the Alexandria database"}, "ground_state": {"method": "r²SCAN", "program": "our DFT code", "energy_above_hull_meV_per_atom": 85, "magnetic_order": "none"}, "notes_on_the_results": {"notes": ["Within 1.5 eV of the Fermi level the density of states, per eV and atom and averaged over about 0.1 eV, is highest (1.52) at +0.45 eV. Within 1.5 eV of the Fermi level it is lowest (1.14) at −0.55 eV.", "The remaining notes are on the crystal's structure and ground state.", "Another structure of this formula, one from Alexandria in space group Amm2 too but with its atoms arranged differently, lies 64 meV per atom below the crystal."]}, "run_times": {"this_property": ["Our DFT code, r²SCAN single point with density of states (16 atoms, 144 k-points, 800-point k-mesh for the density of states): 2.9 min on 16 vCPUs (Intel Xeon)."]}}